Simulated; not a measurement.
{"formula": "Ba2CaBiO6", "space_group": "R-3", "property": "magnetic ordering temperature, exchange couplings and magnons", "method": {"name": "r²SCAN linear response, with a classical Monte Carlo", "program": "The DFT code and UppASD 6.0.2"}, "notes": ["These values belong to the calculated collinear order, which may well not be the real one, and another order would have others.", "The spins are turned slightly, with all the electrons free to relax, and the energy is mapped on E = −Σ J e·e over pairs of unit vectors, so a positive J favours parallel spins.", "The Curie–Weiss temperature is much rougher than an ordering temperature, and can have the wrong sign where couplings compete.", "A coupling's neighbours are the number of such pairs that an atom of its first site has, on average.", "The values leave out spin–orbit coupling.", "The remaining notes are on the crystal's structure and ground state.", "r²SCAN can give a metal moments that are too large, or that the real one lacks, and can choose the wrong order."], "caution": "Some of these results are doubtful; see the notes after them.", "structure": {"cell": {"a": 6.154, "c": 14.79}, "sites": [["Ba", "6c", 0, 0, 0.2508], ["Ca", "3a", 0, 0, 0], ["Bi", "3b", 0, 0, 0.5], ["O", "18f", 0.017, 0.4559, 0.2472]], "relaxed_in": "r²SCAN", "starting_structure": "a calculated one from the Open Quantum Materials Database"}, "values": {"curie_temperature_K": 99, "mean_field_temperature_K": 129, "curie_weiss_temperature_K": 129, "model_keeps_the_order": true, "magnon_bandwidth_meV": 573, "spin_wave_stiffness_meV_Å2": 828, "exchange_stiffness_pJ_per_m": 2.1, "mean_spins_with_what_they_induce_μB": {"O": 0.17}, "chief_couplings": [{"pair": "O–O", "distance_Å": 2.94, "neighbours": 2, "J_meV": 3.42}, {"pair": "O–O", "distance_Å": 2.97, "neighbours": 2, "J_meV": 1.8}, {"pair": "O–O", "distance_Å": 3.17, "neighbours": 2, "J_meV": 3.01}, {"pair": "O–O", "distance_Å": 3.28, "neighbours": 2, "J_meV": 1.28}, {"pair": "O–O", "distance_Å": 3.86, "neighbours": 1, "J_meV": 1.28}, {"pair": "O–O", "distance_Å": 3.93, "neighbours": 1, "J_meV": 0.86}, {"pair": "O–O", "distance_Å": 4.18, "neighbours": 1, "J_meV": 7.52}, {"pair": "O–O", "distance_Å": 4.78, "neighbours": 1, "J_meV": 0.96}, {"pair": "O–O", "distance_Å": 4.78, "neighbours": 2, "J_meV": 0.36}, {"pair": "O–O", "distance_Å": 6.08, "neighbours": 4, "J_meV": 1.09}, {"pair": "O–O", "distance_Å": 6.08, "neighbours": 2, "J_meV": -0.03}]}, "ground_state": {"method": "r²SCAN", "program": "dft", "energy_above_hull_meV_per_atom": 69, "magnetic_order": "ferromagnetic", "kind_of_order_is_decided_in_this_method": false}, "notes_on_the_results": {"notes": ["No d or f shell in it has a moment of over 0.25 μB, so the model takes the atoms with the largest moments for its spins. Such moments needn't act as rigid spins, so its temperatures may be far off.", "An oxide or a halide without a gap is often a false metal, whose couplings can be far from the real crystal's.", "In this calculation it is a metal.", "All of one atom's couplings add up to: O +33.2 meV. The model fades them out between 12 and 24 Å, and each sum is of the faded ones, though the chief couplings are given whole.", "In the model this order is stable against every small turn, so no spiral, canting or other order lies lower.", "Moments this small change their size as they turn, which the model leaves out, so the temperatures may be wrong by a factor of two or more.", "The magnons are from linear spin-wave theory without anisotropy. Their stiffness is the geometric mean of three principal values that run from 730 to 1100 meV Å². The higher magnons would be broadened by the electrons' spin flips. The model holds these small moments at a fixed size, so its magnons may be far off.", "The response is on a k-mesh of 512 points, with a smearing of 0.1 eV.", "A metal's distant couplings converge slowly. In our test on 142 metals of up to 16 atoms, by the force theorem, a k-mesh 1.5 times as fine, with the couplings faded out by 36 Å, changed the mean-field temperature by a median 1%. It changed those stiffnesses and magnon speeds that we would give as values by a median 3%, and one in ten by over 14%, and it reversed the order's stability against small turns in 9 of the metals.", "The remaining notes are on the crystal's structure and ground state.", "The magnetic order is undecided, since the lowest states are too close to rank with confidence.", "The crystal's carriers and moments are those of holes in its anions' p bands. A functional without exact exchange spreads such holes too far, and so can a hybrid on the same symmetric structure. A real crystal would probably trap them, on single anions or in bonds between two, and not be a magnetic metal."]}, "run_times": {"this_property": ["r²SCAN single point (10 atoms, 98 k-points, spin-polarised, light settings): 13 s on 4 vCPUs (Intel Xeon).", "r²SCAN single point with exchange couplings (10 atoms, 8×8×8 k-mesh, spin-polarised): 21 min on 4 vCPUs (Intel Xeon).", "UppASD, classical Heisenberg Monte Carlo temperature scan with the model's ground state and spin waves (6 spins and 6,468 couplings per cell, supercells of some thousands of spins): 3.7 min on 4 vCPUs (AMD EPYC).", "Together these used 98 vCPU-minutes."]}}